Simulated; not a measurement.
{"formula": "Ti5Nb2O14", "space_group": "Cmmm", "property": "band gap", "method": {"name": "HSE06, without phonons or spin–orbit coupling", "program": "dft", "known_error": "In our tests HSE06 and r²SCAN disagreed on which magnets are half-metals, as on Co₂MnSi and Co₂FeSi, and we have no test of one spin's gap against measurement."}, "notes": ["HSE06 exaggerates a metal's splitting of the spins, and can make a half-metal of one that really has no such gap, or no moments.", "The calculation keeps the crystal's symmetry, so it could miss a gap that needs orbitals or charges to order, or atoms to pair.", "The remaining notes are on the crystal's structure and ground state.", "r²SCAN+U can choose the wrong magnetic order, or give one to a crystal that really has none.", "A U can give moments to a compound with one d electron that really has none, as it does the metal SrVO₃, and VO₂, whose ions really pair."], "caution": "The crystal's structure or ground state is in some doubt; see the notes after the results.", "values": {"band_gap_eV": 0.0, "gap_of_one_spin_eV": 1.14, "sizes_of_the_largest_moments_within_atomic_spheres_μB": {"Ti": 0.63}}, "structure": {"cell": {"a": 6.574, "b": 6.636, "c": 21.087}, "sites": [["Ti", "2a", 0, 0, 0], ["Ti", "2c", 0.5, 0, 0.5], ["Ti", "4k", 0, 0, 0.1453], ["Ti", "4k", 0, 0, 0.2851], ["Ti", "4k", 0, 0, 0.4301], ["Ti", "4l", 0, 0.5, 0.2152], ["Nb", "4l", 0, 0.5, 0.0749], ["Nb", "4l", 0, 0.5, 0.3577], ["O", "4h", 0.1927, 0, 0.5], ["O", "4i", 0, 0.303, 0], ["O", "8n", 0, 0.2963, 0.1401], ["O", "8n", 0, 0.2982, 0.2883], ["O", "8n", 0, 0.2968, 0.4261], ["O", "8o", 0.1939, 0, 0.3574], ["O", "8o", 0.1942, 0, 0.0707], ["O", "8o", 0.1932, 0, 0.2147]], "relaxed_in": "r²SCAN+U (U = 1.4 eV on Ti)", "starting_structure": "a calculated one from the Materials Project"}, "ground_state": {"method": "r²SCAN+U", "program": "dft", "energy_above_hull_meV_per_atom": 7, "band_gap_eV": 0.0, "magnetic_order": "ferrimagnetic"}, "notes_on_the_results": {"notes": ["It is a half-metal in HSE06: the minority spin has a gap of 1.14 eV, with the Fermi level about 1.0 eV above the gap's lower edge.", "In r²SCAN+U it is a half-metal too.", "The remaining notes are on the crystal's structure and ground state.", "The ground state's Fermi level lies about 1.0 eV above a gap of about 1.6 eV, with 4 electrons between them for every 42 atoms.", "The crystal comes out as a metal with its U, which suits insulators: a U favours moments, and an order of charges or orbitals that would open a gap can be missed."]}, "run_times": {"this_property": ["HSE06 single point with band energies, 2 runs (42 atoms, 36 k-points, bands at 14 k-points, spin-polarised): 20 to 61 min each on 32 vCPUs (AMD EPYC).", "PBEsol+U single point, 2 runs (42 atoms, 9 k-points, spin-polarised): 19 to 49 s each on 4 vCPUs (AMD EPYC).", "PBEsol+U search for the lowest filling of the orbitals (42 atoms, 9 k-points, spin-polarised, light settings): 8.9 min on 4 vCPUs (AMD EPYC).", "Together these used 44 vCPU-hours."]}}